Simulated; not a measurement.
{"formula": "C8H20Br4N2Pb", "space_group": "P2_1/c", "property": "band gap", "method": {"name": "HSE06, without phonons or spin–orbit coupling, but for the values that name the coupling", "program": "dft", "known_error": "In our tests on ten halides of Tl or Pb, HSE06 without spin–orbit coupling missed the measured gap by 0.3 eV on average, either way."}, "notes": ["The change that spin–orbit coupling makes to the gap is from HSE06 made self-consistent with it.", "If this is a halide perovskite, its gap with the coupling is far too narrow: in our tests by 0.5 eV with germanium, and in static cubic cells by 1.1 to 2.1 with tin and 1.5 with lead.", "Coordinates of k are in the reciprocal axes of the conventional cell."], "values": {"band_gap_eV": 3.23, "gap_type": "direct", "valence_top_at": "zone-boundary point k = (0.5, 0, 0)", "conduction_bottom_at": "zone-boundary point k = (0.5, 0, 0)", "least_direct_gap_eV": 3.23, "band_gap_with_spin_orbit_eV": 2.31, "least_direct_gap_with_spin_orbit_eV": 2.31}, "structure": {"cell": {"a": 11.909, "b": 8.15, "c": 8.235, "beta": 96.5}, "sites": [["N", "4e", 0.2035, 0.0803, 0.6221], ["H", "4e", 0.1184, 0.0579, 0.6119], ["H", "4e", 0.2158, 0.1973, 0.5783], ["H", "4e", 0.206, 0.5749, 0.9196], ["H", "4e", 0.2315, 0.0781, 0.7459], ["H", "4e", 0.2678, 0.6576, 0.1072], ["H", "4e", 0.3617, 0.1141, 0.4052], ["H", "4e", 0.3788, 0.6666, 0.7982], ["H", "4e", 0.4131, 0.1747, 0.6997], ["H", "4e", 0.4455, 0.7328, 0.9889], ["H", "4e", 0.4645, 0.5267, 0.2328], ["Pb", "2a", 0, 0, 0], ["C", "4e", 0.2613, 0.5475, 0.0313], ["C", "4e", 0.3759, 0.0112, 0.4917], ["C", "4e", 0.4336, 0.6267, 0.9065], ["C", "4e", 0.4523, 0.0719, 0.6415], ["Br", "4e", -0.0028, 0.685, 0.1864], ["Br", "4e", 0.2549, 0.0272, 0.0252]], "relaxed_in": "r²SCAN+rVV10", "starting_structure": "a measured one from the Crystallography Open Database"}, "ground_state": {"method": "r²SCAN+rVV10", "program": "dft", "energy_above_hull_meV_per_atom": 46, "band_gap_eV": 2.89, "band_gap_with_spin_orbit_eV": 1.98, "magnetic_order": "none"}, "notes_on_the_results": {"notes": ["The conduction bands are as low at Γ, to within 0.01 eV."]}, "run_times": {"this_property": ["HSE06 single point with band energies, 2 runs (70 atoms): 20 s (6 k-points, bands at 1 k-point) and 33 s (12 k-points, bands at 3 k-points) on 32 vCPUs (AMD EPYC).", "HSE06+SOC single point with band energies (70 atoms, 6 k-points, bands at 1 k-point): 55 s on 32 vCPUs (AMD EPYC).", "Together these used 58 vCPU-minutes."]}}